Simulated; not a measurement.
{"formula": "Zr3Al3Si2", "space_group": "P-62m", "property": "plasma frequency and Fermi velocity", "method": {"name": "r²SCAN", "program": "The DFT code and BoltzTraP2 26.3.1", "known_error": "In our tests on 28 metals, its plasma frequencies missed the measured ones by 13% in the median and were mostly too high, most of all in the magnets Fe and FeSn, at 1.7 and 2.6 times the measured."}, "notes": ["BoltzTraP2 interpolated the bands from 312 irreducible k-points. The sums over the Fermi surface are at 300 K, without spin–orbit coupling. The plasma frequency is Drude's, unscreened. All electrons are taken to have one mean free path λ, which isn't calculated. Correlations that make electrons heavier are left out."], "structure": {"cell": {"a": 6.583, "c": 3.787}, "sites": [["Zr", "3f", 0.3824, 0, 0], ["Al", "3g", 0.7546, 0, 0.5], ["Si", "2d", "1/3", "2/3", 0.5]], "relaxed_in": "r²SCAN", "starting_structure": "a calculated one from the Alexandria database"}, "values": {"plasma_frequency_eV": 2.22, "rms_fermi_velocity_1e5_m_per_s": 2.7, "resistivity_times_mean_free_path_1e-16_ohm_m2": 30.2, "lowest_plasma_frequency_eV": 1.44, "highest_plasma_frequency_eV": 2.51, "resistivity_times_mean_free_path_along_best_axis_1e-16_ohm_m2": 23.4, "resistivity_times_mean_free_path_along_worst_axis_1e-16_ohm_m2": 72.7}, "ground_state": {"method": "r²SCAN", "program": "dft", "energy_above_hull_meV_per_atom": 71, "magnetic_order": "none"}, "notes_on_the_results": {"notes": ["The plasma frequency is 2.51 eV in the ab plane and 1.44 along c, with a root mean square of 2.22. On their own k-mesh, these sums have 0.46 states per eV and atom at the Fermi level.", "The resistivity times λ is 23.4 × 10⁻¹⁶ Ω m² in the ab plane and 72.7 along c, with a harmonic mean of 30.2."]}, "run_times": {"this_property": ["r²SCAN single point with band energies, 2 runs (8 atoms, 396 k-points): 15 s (bands at 56 k-points) and 17 s (bands at 126 k-points) on 4 vCPUs (AMD EPYC).", "r²SCAN single point with band energies, 3 runs (8 atoms, 396 k-points): from 8 s (bands at 312 k-points) to 11 s (bands at 320 k-points) on 16 vCPUs (AMD EPYC), summing to 29 s.", "BoltzTraP2, band interpolation and Boltzmann transport, 3 runs (8 atoms, 4 bands): from 3 s (56 irreducible k-points) to 3 s (312 irreducible k-points) on 4 vCPUs (Intel Xeon), summing to 9 s.", "Together these used 10 vCPU-minutes."]}}